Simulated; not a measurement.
{"formula": "Y4Ni3Sn", "space_group": "Pmm2", "property": "optical response and colour of a metal", "method": {"name": "r²SCAN", "program": "dft", "known_error": "In our tests on 21 metals, its reflectance near 633 nm missed the measured one by 4 percentage points in the median, but by 19 to 28 in copper, TiN and AuAl₂, and in an earlier test by 38 in VN."}, "notes": ["The spectrum is that of independent particles, without local fields or spin–orbit coupling. The free electrons' damping isn't calculated, but taken as 0.1 eV. The transitions between bands are smeared by 0.1 eV, and their lifetimes, which would smooth peaks and dips, are left out.", "A reflectance is a flat surface's at normal incidence, and the colour is that of its mirror reflection in daylight. They and ε are means over polarisations. The film is free-standing and has that mean ε, and the sunlight is AM1.5G. The sphere is far smaller than the wavelength, and a value for a range is a mean over photon energy.", "The lowest plasmon is taken as the first energy at which ε₁ rises through zero with an ε₂ under 2, or under 5 if that zero is sharp. The strongest peak of energy loss can lie far higher. Over 8 eV ε₁ often grazes zero, so the plasmon can be many eV wide, and another zero could have counted. Its energy hasn't been tested against measurement."], "structure": {"cell": {"a": 4.014, "b": 4.243, "c": 10.372}, "sites": [["Y", "1a", 0, 0, 0], ["Y", "1b", 0, 0.5, 0.311], ["Y", "1c", 0.5, 0, 0.5136], ["Y", "1d", 0.5, 0.5, 0.7766], ["Ni", "1a", 0, 0, 0.711], ["Ni", "1b", 0, 0.5, 0.5891], ["Ni", "1c", 0.5, 0, 0.2392], ["Sn", "1d", 0.5, 0.5, 0.0826]], "relaxed_in": "r²SCAN", "starting_structure": "a guess, made by putting other elements into a known structure and scaling its cell"}, "values": {"unscreened_plasma_energy_of_free_electrons_eV": 2.88, "least_unscreened_plasma_energy_over_polarisations_eV": 1.64, "polarisation_of_plasmon_and_onset": "along a", "lowest_plasmon_eV": 13.4, "interband_onset_eV": null, "reflectance_percent": {"450 nm": 49, "550 nm": 55, "633 nm": 56, "650 nm": 57}, "permittivity_at_633_nm": {"ε1": -3.5, "ε2": 18}, "interband_ε2": {"0.5 eV": 59, "0.75 eV": 37, "1 eV": 34, "1.25 eV": 29, "1.5 eV": 23, "2 eV": 17, "3 eV": 9.6, "5 eV": 5.9}, "plasmonic_quality_−ε1/ε2_at_633_nm": 0.2, "colour_CIELAB": {"L*": 79, "a*": -1, "b*": 5, "C*": 5}, "sunlight_absorbed_by_an_opaque_piece_percent": 42, "daylight_through_a_10_nm_film_percent": 28, "width_of_hyperbolic_range_eV": 0.0, "absorption_of_a_small_sphere_in_water_um2_per_um3": {"400 to 700 nm": 21, "700 to 1350 nm": 5.5}, "mean_interband_ε2_from_800_to_2500_nm": 34}, "ground_state": {"method": "r²SCAN", "program": "dft", "energy_above_hull_meV_per_atom": 96, "magnetic_order": "none"}, "notes_on_the_results": {"notes": ["The free electrons' plasma energy is 2.88 eV (3.4 along a, 3.3 along b and 1.6 along c). The plasmon is given for light polarised along a, where the crystal conducts best. That polarisation's ε₁ first rises through zero at 1.31 eV, but with an ε₂ of 22 that is too damped to count as a plasmon. The lowest zero that is sharp, or has little loss, is the plasmon at 13.40 eV.", "For light polarised along a, the ε₂ of the transitions between bands is already over 1 at 0.3 eV, the lowest energy that is looked at, so no onset is given. A clear window, in which it stays under 1 just above the plasmon, is looked for only where the plasmon lies under 5 eV.", "At 633 nm, depending on the polarisation, it reflects 53% along a, 57% along b and 59% along c, a contrast of 6 points.", "The absorption of a small sphere of it in water has no strong, clear peak between 0.5 and 5 eV, but rises to 70 μm² per μm³ by 5 eV. The sphere's plasmon needs ε₁ near −3.5 and a small ε₂.", "From 0.3 eV, the lowest energy that is looked at, to 1.41 eV, ε₁ is negative for one polarisation and positive for another, and that is the widest of several such stretches. But to count as hyperbolic it has to be larger in size than ε₂ in both, and no such range is 0.05 eV wide. Within that stretch it comes nearest at 0.68 eV, where ε is −22 + 30i along a, −13 + 44i along b and 21 + 44i along c."]}, "run_times": {"this_property": ["r²SCAN single point with independent-particle optics (8 atoms, 336 k-points, 168-point k-mesh for the optics, 145 bands, k·p interpolation between the k-points): 2.1 min on 4 vCPUs (Intel Xeon)."]}}